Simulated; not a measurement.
{"formula": "ScRh3Al2", "space_group": "P-3m1", "property": "electric field gradients and quadrupole couplings", "method": {"name": "r²SCAN", "program": "dft", "known_error": "In our tests on 74 crystals, 83 quadrupole couplings of various elements lay typically 10% from the measured ones, and within 25% four times in five, though small ones can be far off."}, "notes": ["The gradients are for atoms at rest. Vzz is the tensor's principal value of largest size. A coupling is the size of eQVzz/h, for the isotope's tabulated quadrupole moment Q (Stone, IAEA, INDC(NDS)-0833, 2021). A site's number counts its element's sites in the structure's order."], "caution": "Some of these results are doubtful; see the notes after them.", "values": {"sites": {"Sc": {"Vzz_1e21_V_per_m2": 0.01}, "Rh1": {"Vzz_1e21_V_per_m2": -1.39, "asymmetry": 0.0}, "Rh2": {"Vzz_1e21_V_per_m2": 3.07, "asymmetry": 0.0}, "Rh3": {"Vzz_1e21_V_per_m2": -1.24, "asymmetry": 0.0}, "Al1": {"Vzz_1e21_V_per_m2": 0.53, "asymmetry": 0.0, "Vzz_axis": "along c (towards a neighbouring Rh)", "isotope": "27Al", "quadrupole_coupling_size_MHz": 1.88, "highest_NQR_line_MHz": 0.564}, "Al2": {"Vzz_1e21_V_per_m2": -0.58, "asymmetry": 0.0, "Vzz_axis": "along c (towards a neighbouring Rh)", "isotope": "27Al", "quadrupole_coupling_size_MHz": 2.05, "highest_NQR_line_MHz": 0.615}, "Al3": {"Vzz_1e21_V_per_m2": -0.14, "asymmetry": 0.0, "Vzz_axis": "along c (towards a neighbouring Rh)", "isotope": "27Al", "quadrupole_coupling_size_MHz": 0.49, "highest_NQR_line_MHz": 0.147}}}, "structure": {"cell": {"a": 4.317, "c": 10.598}, "sites": [["Sc", "2d", "1/3", "2/3", 0.17], ["Rh", "2c", 0, 0, 0.2606], ["Rh", "2d", "1/3", "2/3", 0.4231], ["Rh", "2d", "1/3", "2/3", 0.9151], ["Al", "1a", 0, 0, 0], ["Al", "1b", 0, 0, 0.5], ["Al", "2d", "1/3", "2/3", 0.6629]], "relaxed_in": "r²SCAN", "starting_structure": "a calculated one from the Alexandria database"}, "ground_state": {"method": "r²SCAN", "program": "dft", "energy_above_hull_meV_per_atom": 6, "magnetic_order": "none"}, "notes_on_the_results": {"notes": ["By Löwdin's projections, Al1's p orbital along the axis of Vzz holds 0.78 electrons, and the two across it 0.79 each on average; Al2's p orbital along the axis of Vzz holds 0.75 electrons, and the two across it 0.73 each on average; Al3's p orbital along the axis of Vzz holds 0.77 electrons, and the two across it 0.76 each on average. These counts move charge from anions to cations, so they compare only between sites with like neighbours, and to about 0.03 electron. In our tests an imbalance of under 0.2 electron followed the gradient poorly.", "At Sc, Rh1, Rh2 and Rh3, a coarser mesh of k-points may change the gradient by up to a quarter, or by 0.04 × 10²¹ V/m² where it is small.", "At Sc the asymmetry comes out as 0.00, and 45Sc's coupling and highest NQR line as 0.037 and 0.008 MHz. Only Vzz is given as a value, and it shows only that the gradient is near zero, since in a metal so small a one may be mostly the k-mesh's noise."]}, "run_times": {"this_property": ["r²SCAN single point with electric field gradients (12 atoms, 1,125 k-points): 9 s on 16 vCPUs (AMD EPYC).", "r²SCAN single point with electric field gradients (12 atoms, 576 k-points): 18 s on 4 vCPUs (AMD EPYC).", "r²SCAN single point (12 atoms, 576 k-points): 25 s on 4 vCPUs (AMD EPYC).", "Together these used 5.3 vCPU-minutes."]}}